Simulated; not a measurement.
{"formula": "Li3Cr2NpS6", "space_group": "C2/m", "property": "magnetic ground state among collinear orders", "method": {"name": "r²SCAN", "program": "dft", "known_error": "On compounds of Ce, Yb and the actinides in our tests, it told rightly whether a magnet has a net moment or is an antiferromagnet in 29 of 41, and gave moments to 30 of 43 that have no magnetic order."}, "notes": ["The moments are spins alone, and a site's is that within a sphere whose radius is about 0.4 of its atom's shortest bond.", "The values with spin–orbit coupling rest on a further run, with no atom moved and the spins started along c. All the others leave it out. A small change in an actinide's spin doesn't show that the coupling matters little.", "A partly filled 5f shell has several states in r²SCAN, and a calculation can end in one that is up to 0.1 eV per atom above the lowest, with another gap and another ranking of the magnetic orders.", "The moments on neptunium are the spins alone, without the orbital moment, which opposes the spin and is usually as large or larger. The real moments on neptunium, and their order, may be quite different, or they may vanish.", "The fillings of the 5f orbitals in these states weren't compared, so some of the difference between them may not be a coupling of the spins.", "r²SCAN puts the filled 5f levels of neptunium too high and the empty ones too low, so the real gap may be much wider than r²SCAN's.", "With spin–orbit coupling a gap in r²SCAN is usually too narrow, so it needn't be nearer the real one than the gap without."], "caution": "Some of these results are doubtful; see the notes after them.", "values": {"magnetic_order": "antiferromagnetic", "kind_of_order_is_decided_in_this_method": true, "net_moment_μB_per_formula_unit": 0.0, "site_moments_μB": {"Cr": [2.78, -2.78], "Np": [3.47, -3.47]}, "with_spin_orbit": {"sizes_of_spin_moments_μB": {"Cr": 2.78, "Np": 3.3}}, "without_it_on_the_same_k_points": {"sizes_of_spin_moments_μB": {"Cr": 2.78, "Np": 3.47}}, "list_of_orders": [{"order": "the ground state's order (spins opposed in 2/3 of the Cr–Cr pairs at 3.64 Å, 2/3 of the Cr–Np pairs at 3.64 Å and 1/4 of the Cr–Cr pairs at 6.47 Å)", "energy_meV_per_magnetic_atom": -17.0}, {"order": "spins opposed in 2/3 of the Cr–Cr pairs at 3.64 Å, 2/3 of the Cr–Np pairs at 3.64 Å and 3/4 of the Cr–Cr pairs at 6.47 Å", "energy_meV_per_magnetic_atom": -16.3}, {"order": "spins opposed in 1/3 of the Cr–Cr pairs at 3.64 Å, half of the Cr–Np pairs at 3.64 Å and none of the Cr–Cr pairs at 6.47 Å", "energy_meV_per_magnetic_atom": -9.5}, {"order": "parallel spins", "energy_meV_per_magnetic_atom": 0}, {"order": "spins opposed in all of the Cr–Cr pairs at 3.64 Å, half of the Cr–Np pairs at 3.64 Å and half of the Cr–Cr pairs at 6.47 Å", "energy_meV_per_magnetic_atom": 3.6}, {"order": "Cr opposed to Np (spins opposed in none of the Cr–Cr pairs at 3.64 Å, all of the Cr–Np pairs at 3.64 Å and none of the Cr–Cr pairs at 6.47 Å)", "energy_meV_per_magnetic_atom": 16.2}]}, "structure": {"cell": {"a": 6.321, "b": 10.979, "c": 6.454, "beta": 109.04}, "sites": [["Li", "2a", 0, 0, 0], ["Li", "4g", 0, 0.332, 0], ["Cr", "4h", 0, 0.1671, 0.5], ["Np", "2d", 0, 0.5, 0.5], ["S", "4i", 0.2106, 0, 0.7364], ["S", "8j", 0.2392, 0.1845, 0.267]], "relaxed_in": "r²SCAN", "starting_structure": "a calculated one from the Alexandria database"}, "ground_state": {"method": "r²SCAN", "program": "dft", "energy_above_hull_meV_per_atom": 52}, "notes_on_the_results": {"notes": ["By their coarse meshes of k-points, the list's energies can be several meV off.", "Spins are opposed in half of the Cr–Cr pairs at 3.65 Å and in 2/3 of the Cr–Np pairs at 3.65 Å. The spins form alternating (110) layers, 1.8 Å apart.", "This is the lowest state found from 15 collinear starts. The list's distances and energies, per Cr or Np atom, are from rougher runs with fewer k-points, on the structure relaxed from parallel spins. With the two compared states relaxed and with the full k-points, this state lies 23 meV per Cr or Np atom below parallel spins. The list leaves out further states, from −9.0 up.", "In its magnetic order, a distortion strains the crystal by up to 0.3% and shifts atoms by up to 0.03 Å, which is averaged out in the structure that is given."]}}